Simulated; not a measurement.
{"formula": "CrMnFe14", "space_group": "Cmmm", "property": "Bader charges", "method": {"name": "r²SCAN, with Bader's analysis of the density", "program": "our DFT code", "known_error": "In our tests on over 100 crystals, our DFT code's and VASP's mean charges of an element differed by 0.01 e in the median, and by about 0.3 e at most, in perchlorates, where our DFT code's match a calculation with all the electrons."}, "notes": ["Sites are numbered by element in the order of the structure's list, and are given only where an element's atoms differ by 0.05 e or more.", "A Bader charge is not an oxidation state: in a salt it's usually smaller, and in an alloy it also counts how the atoms share the space.", "Our own script averages the atoms' charges, and gives any maximum of the density on a bond between two like atoms of a non-metal or metalloid to those atoms.", "Electrons between the atoms, as in an electride, count as an atom's unless the density has a maximum there.", "The remaining notes are on the crystal's structure and ground state.", "r²SCAN puts the magnetic metals Cr, Fe and Co too low in energy beside many of their compounds, so one that has been made can seem unstable, most of all where that element is among its competing phases.", "r²SCAN can give a metal moments that are too large, or that the real one lacks, and can choose the wrong order."], "values": {"mean_charges_e": {"Cr": 0.46, "Mn": 0.22, "Fe": -0.05}, "charges_of_unlike_sites_e": {"Fe1": -0.02, "Fe2": -0.03, "Fe3": -0.18, "Fe4": 0.04, "Fe5": -0.03, "Fe6": -0.06}, "mean_basin_volumes_Å3": {"Cr": 11.5, "Mn": 11.5, "Fe": 12.0}}, "structure": {"cell": {"a": 5.753, "b": 8.128, "c": 8.143}, "sites": [["Cr", "2a", 0, 0, 0], ["Mn", "2b", 0.5, 0, 0], ["Fe", "2c", 0.5, 0, 0.5], ["Fe", "2d", 0, 0, 0.5], ["Fe", "4e", 0.25, 0.25, 0], ["Fe", "4f", 0.25, 0.25, 0.5], ["Fe", "8n", 0, 0.2531, 0.2481], ["Fe", "8o", 0.2506, 0, 0.2574]], "relaxed_in": "r²SCAN", "starting_structure": "a calculated one from the Alexandria database"}, "ground_state": {"method": "r²SCAN", "program": "our DFT code", "energy_above_hull_meV_per_atom": 40, "magnetic_order": "ferrimagnetic"}, "run_times": {"this_property": ["Our DFT code, r²SCAN single point with Bader charges (16 atoms, 1,024 k-points, spin-polarised): 1.7 min on 16 vCPUs (AMD EPYC)."]}}